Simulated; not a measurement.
{"material": "amorphous Nd₀.₇Al₀.₃O₁.₅ on 4H-SiC", "family": "amorphous insulators on GaN and silicon carbide", "design": {"channel": "4H-SiC", "host": "Nd", "guest": "Al", "share": 0.3, "nitrogen": 0}, "what": "one periodic stack of amorphous Nd₀.₇Al₀.₃O₁.₅ and 4H-SiC(0001), with two interfaces", "formula": "Al12Nd28C120H24O72Si120", "method": "Quenched from the melt with the learned potential PET-MAD, and partly relaxed in r²SCAN (our DFT code) with the channel's inner planes held. The barriers use this stack's line-up, HSE06 edges for the channel, and dielectric-dependent PBE0 edges for the vibrating glass. The channel is two mirrored halves, whose backs are capped with hydrogen and face each other across a gap.", "check_against_measurements": {"summary": "Barriers for holes were compared with 18 photoemission values from three groups, mostly of simple oxides on GaN. A change of insulator within one group's values was 0.63 eV off, against 1.03 eV for predicting no change, but among the metal oxides alone it was hardly better than predicting no change. Barriers for electrons failed the same check (1.6 eV off, no better than no change), and oxynitrides, the interface's own dipole and the other properties are unchecked.", "properties": {"barrier for holes": {"bar": "missed, with an error in a change of 0.63 eV, where 0.5 was allowed and predicting no change gives 1.03", "least_change_taken_as_resolved": "0.65 eV"}}, "failed": {"barrier for electrons": "an error in a change of 1.63 eV, against a bar of 0.50 and 1.60 for predicting no change"}}, "known_limit": "Against 12 measured cases on GaN and SiC, ten of this method's conduction edges were within about 0.8 eV, as often high as low. MgO's was about 3 eV too low, and that of an oxide of Al and Ti 1.5 eV too high. So a change in the barrier for electrons between insulators was no better than predicting none. Where our DFT code holds a lanthanide's 4f shell in the core, it uses pslibrary's PAW files with an added f projector. That projector was set by agreement with VASP, so a repeat in VASP isn't wholly independent.", "caveats": ["The learned potential treated Nd as La. DFT has Nd with its 4f shell in the core, so the edges leave out any 4f levels.", "By our own rule, a cell is partly crystallised if its cations' strongest Bragg peak is over half a perfect crystal's. Glassy ones have 0.15 to 0.4 of it, and some lie between.", "The hybrid's gaps of these glasses can miss those of real films by about 2 eV either way. Silica's is 9.9 eV against a measured 8.9 (Afanas'ev and Stesmans, 2000), and MgO's barriers on GaN are 2.3 eV for holes and 0.1 for electrons, against a measured 1.2 and 2.8 (Supardan and colleagues, 2019)."], "quench_ps": 13.8, "partly_crystallised": false, "strongest_bragg_peak_of_the_cations": 0.25, "barriers_ev": {"electrons": 0.955, "holes": 1.624}, "r2scan_gap_at_one_k_point_ev": 3.039, "largest_force_left_ev_angstrom": 0.072, "structure_from_learned_potential": {"lattice_angstrom": [[9.228, 5.328, 0.0], [-9.228, 5.328, 0.0], [0.0, 0.0, 46.767]], "sites_fractional": [["Si", 0.9977, 0.4967, 0.5873], ["Si", 0.1659, 0.8304, 0.5878], ["Si", 0.9975, 0.9971, 0.5853], ["Si", 0.1664, 0.3331, 0.5852], ["Si", 0.3329, 0.6665, 0.585], ["Si", 0.3337, 0.1659, 0.5845], ["Si", 0.5, 0.4984, 0.5841], ["Si", 0.6663, 0.8327, 0.5862], ["Si", 0.5035, 0.0056, 0.5866], ["Si", 0.6646, 0.3345, 0.587], ["Si", 0.8339, 0.6639, 0.5866], ["Si", 0.8329, 0.1631, 0.5869], ["C", 0.1652, 0.6648, 0.5734], ["C", 0.3323, 0.9975, 0.5734], ["C", 0.1653, 0.1652, 0.5721], ["C", 0.333, 0.4997, 0.5721], ["C", 0.5006, 0.8351, 0.573], ["C", 0.4993, 0.3323, 0.572], ["C", 0.6676, 0.6664, 0.5728], ["C", 0.8316, 0.997, 0.5727], ["C", 0.669, 0.1694, 0.573], ["C", 0.8325, 0.4979, 0.573], ["C", 0.0009, 0.832, 0.5732], ["C", 0.9991, 0.3316, 0.5732], ["Si", 0.166, 0.6664, 0.5325], ["Si", 0.3328, 0.9989, 0.5324], ["Si", 0.1661, 0.1663, 0.5318], ["Si", 0.3329, 0.4999, 0.5317], ["Si", 0.5003, 0.834, 0.5323], ["Si", 0.5002, 0.3332, 0.5317], ["Si", 0.6672, 0.6669, 0.5321], ["Si", 0.8327, 0.9993, 0.5321], ["Si", 0.6674, 0.1675, 0.5325], ["Si", 0.8332, 0.4993, 0.5325], ["Si", 0.0004, 0.833, 0.5324], ["Si", 0.9994, 0.3331, 0.5324], ["C", 0.1667, 0.5, 0.5188], ["C", 0.3333, 0.8333, 0.5188], ["C", 0.1667, 1.0, 0.5188], ["C", 0.3333, 0.3333, 0.5188], ["C", 0.5, 0.6667, 0.5188], ["C", 0.5, 0.1667, 0.5188], ["C", 0.6667, 0.5, 0.5188], ["C", 0.8333, 0.8333, 0.5188], ["C", 0.6667, 1.0, 0.5188], ["C", 0.8333, 0.3333, 0.5188], ["C", 0.0, 0.6667, 0.5188], ["C", 0.0, 0.1667, 0.5188], ["Si", 0.1667, 0.5, 0.4783], ["Si", 0.3333, 0.8333, 0.4783], ["Si", 0.1667, 1.0, 0.4783], ["Si", 0.3333, 0.3333, 0.4783], ["Si", 0.5, 0.6667, 0.4783], ["Si", 0.5, 0.1667, 0.4783], ["Si", 0.6667, 0.5, 0.4783], ["Si", 0.8333, 0.8333, 0.4783], ["Si", 0.6667, 1.0, 0.4783], ["Si", 0.8333, 0.3333, 0.4783], ["Si", 0.0, 0.6667, 0.4783], ["Si", 0.0, 0.1667, 0.4783], ["C", 0.1667, 0.6667, 0.4648], ["C", 0.3333, 0.0, 0.4648], ["C", 0.1667, 0.1667, 0.4648], ["C", 0.3333, 0.5, 0.4648], ["C", 0.5, 0.8333, 0.4648], ["C", 0.5, 0.3333, 0.4648], ["C", 0.6667, 0.6667, 0.4648], ["C", 0.8333, 0.0, 0.4648], ["C", 0.6667, 0.1667, 0.4648], ["C", 0.8333, 0.5, 0.4648], ["C", 0.0, 0.8333, 0.4648], ["C", 0.0, 0.3333, 0.4648], ["Si", 0.1667, 0.6667, 0.4244], ["Si", 0.3333, 0.0, 0.4244], ["Si", 0.1667, 0.1667, 0.4244], ["Si", 0.3333, 0.5, 0.4244], ["Si", 0.5, 0.8333, 0.4244], ["Si", 0.5, 0.3333, 0.4244], ["Si", 0.6667, 0.6667, 0.4244], ["Si", 0.8333, 0.0, 0.4244], ["Si", 0.6667, 0.1667, 0.4244], ["Si", 0.8333, 0.5, 0.4244], ["Si", 0.0, 0.8333, 0.4244], ["Si", 0.0, 0.3333, 0.4244], ["C", 1.0, 0.5, 0.4111], ["C", 0.1667, 0.8333, 0.4111], ["C", 0.0, 0.0, 0.4111], ["C", 0.1667, 0.3333, 0.4111], ["C", 0.3333, 0.6667, 0.4111], ["C", 0.3333, 0.1667, 0.4111], ["C", 0.5, 0.5, 0.4111], ["C", 0.6667, 0.8333, 0.4111], ["C", 0.5, 1.0, 0.4111], ["C", 0.6667, 0.3333, 0.4111], ["C", 0.8333, 0.6667, 0.4111], ["C", 0.8333, 0.1667, 0.4111], ["Si", 1.0, 0.5, 0.3706], ["Si", 0.1667, 0.8333, 0.3706], ["Si", 0.0, 0.0, 0.3706], ["Si", 0.1667, 0.3333, 0.3706], ["Si", 0.3333, 0.6667, 0.3706], ["Si", 0.3333, 0.1667, 0.3706], ["Si", 0.5, 0.5, 0.3706], ["Si", 0.6667, 0.8333, 0.3706], ["Si", 0.5, 1.0, 0.3706], ["Si", 0.6667, 0.3333, 0.3706], ["Si", 0.8333, 0.6667, 0.3706], ["Si", 0.8333, 0.1667, 0.3706], ["C", 0.1667, 0.6667, 0.3571], ["C", 0.3333, 0.0, 0.3571], ["C", 0.1667, 0.1667, 0.3571], ["C", 0.3333, 0.5, 0.3571], ["C", 0.5, 0.8333, 0.3571], ["C", 0.5, 0.3333, 0.3571], ["C", 0.6667, 0.6667, 0.3571], ["C", 0.8333, 0.0, 0.3571], ["C", 0.6667, 0.1667, 0.3571], ["C", 0.8333, 0.5, 0.3571], ["C", 0.0, 0.8333, 0.3571], ["C", 0.0, 0.3333, 0.3571], ["H", 0.1667, 0.6667, 0.3343], ["H", 0.3333, 0.0, 0.3343], ["H", 0.1667, 0.1667, 0.3343], ["H", 0.3333, 0.5, 0.3343], ["H", 0.5, 0.8333, 0.3343], ["H", 0.5, 0.3333, 0.3343], ["H", 0.6667, 0.6667, 0.3343], ["H", 0.8333, 0.0, 0.3343], ["H", 0.6667, 0.1667, 0.3343], ["H", 0.8333, 0.5, 0.3343], ["H", 0.0, 0.8333, 0.3343], ["H", 0.0, 0.3333, 0.3343], ["Si", 0.0043, 0.5048, 0.9999], ["Si", 0.1669, 0.8308, 0.9977], ["Si", 0.0025, 0.0017, 0.0004], ["Si", 0.1689, 0.3345, 0.0002], ["Si", 0.33, 0.6668, 0.9996], ["Si", 0.3342, 0.1734, 0.9992], ["Si", 0.5026, 0.5052, 0.0003], ["Si", 0.6692, 0.8369, 0.0009], ["Si", 0.5012, 0.0017, 0.0015], ["Si", 0.6597, 0.3333, 0.0008], ["Si", 0.8305, 0.6616, 0.9991], ["Si", 0.8361, 0.1742, 0.0005], ["C", 0.1678, 0.6699, 0.0138], ["C", 0.3322, 0.0029, 0.0114], ["C", 0.1678, 0.1678, 0.0135], ["C", 0.3341, 0.5026, 0.013], ["C", 0.4994, 0.833, 0.0134], ["C", 0.4968, 0.3362, 0.0141], ["C", 0.6688, 0.6702, 0.0133], ["C", 0.836, 0.0048, 0.013], ["C", 0.667, 0.1694, 0.014], ["C", 0.8325, 0.4975, 0.0131], ["C", 0.9999, 0.8319, 0.0119], ["C", 0.0032, 0.3371, 0.013], ["Si", 0.1668, 0.6675, 0.0539], ["Si", 0.3325, 0.0004, 0.0533], ["Si", 0.1673, 0.1669, 0.0541], ["Si", 0.3334, 0.5006, 0.0538], ["Si", 0.4996, 0.8328, 0.054], ["Si", 0.4989, 0.3336, 0.0542], ["Si", 0.6671, 0.6673, 0.0539], ["Si", 0.8339, 0.0008, 0.0539], ["Si", 0.667, 0.1674, 0.0543], ["Si", 0.8334, 0.4996, 0.0537], ["Si", 0.0001, 0.8326, 0.0532], ["Si", 0.0005, 0.3341, 0.0539], ["C", 0.1667, 0.5, 0.0672], ["C", 0.3333, 0.8333, 0.0672], ["C", 0.1667, 1.0, 0.0672], ["C", 0.3333, 0.3333, 0.0672], ["C", 0.5, 0.6667, 0.0672], ["C", 0.5, 0.1667, 0.0672], ["C", 0.6667, 0.5, 0.0672], ["C", 0.8333, 0.8333, 0.0672], ["C", 0.6667, 1.0, 0.0672], ["C", 0.8333, 0.3333, 0.0672], ["C", 0.0, 0.6667, 0.0672], ["C", 0.0, 0.1667, 0.0672], ["Si", 0.1667, 0.5, 0.1077], ["Si", 0.3333, 0.8333, 0.1077], ["Si", 0.1667, 1.0, 0.1077], ["Si", 0.3333, 0.3333, 0.1077], ["Si", 0.5, 0.6667, 0.1077], ["Si", 0.5, 0.1667, 0.1077], ["Si", 0.6667, 0.5, 0.1077], ["Si", 0.8333, 0.8333, 0.1077], ["Si", 0.6667, 1.0, 0.1077], ["Si", 0.8333, 0.3333, 0.1077], ["Si", 0.0, 0.6667, 0.1077], ["Si", 0.0, 0.1667, 0.1077], ["C", 0.1667, 0.6667, 0.1212], ["C", 0.3333, 0.0, 0.1212], ["C", 0.1667, 0.1667, 0.1212], ["C", 0.3333, 0.5, 0.1212], ["C", 0.5, 0.8333, 0.1212], ["C", 0.5, 0.3333, 0.1212], ["C", 0.6667, 0.6667, 0.1212], ["C", 0.8333, 0.0, 0.1212], ["C", 0.6667, 0.1667, 0.1212], ["C", 0.8333, 0.5, 0.1212], ["C", 0.0, 0.8333, 0.1212], ["C", 0.0, 0.3333, 0.1212], ["Si", 0.1667, 0.6667, 0.1615], ["Si", 0.3333, 0.0, 0.1615], ["Si", 0.1667, 0.1667, 0.1615], ["Si", 0.3333, 0.5, 0.1615], ["Si", 0.5, 0.8333, 0.1615], ["Si", 0.5, 0.3333, 0.1615], ["Si", 0.6667, 0.6667, 0.1615], ["Si", 0.8333, 0.0, 0.1615], ["Si", 0.6667, 0.1667, 0.1615], ["Si", 0.8333, 0.5, 0.1615], ["Si", 0.0, 0.8333, 0.1615], ["Si", 0.0, 0.3333, 0.1615], ["C", 1.0, 0.5, 0.1749], ["C", 0.1667, 0.8333, 0.1749], ["C", 0.0, 0.0, 0.1749], ["C", 0.1667, 0.3333, 0.1749], ["C", 0.3333, 0.6667, 0.1749], ["C", 0.3333, 0.1667, 0.1749], ["C", 0.5, 0.5, 0.1749], ["C", 0.6667, 0.8333, 0.1749], ["C", 0.5, 1.0, 0.1749], ["C", 0.6667, 0.3333, 0.1749], ["C", 0.8333, 0.6667, 0.1749], ["C", 0.8333, 0.1667, 0.1749], ["Si", 1.0, 0.5, 0.2154], ["Si", 0.1667, 0.8333, 0.2154], ["Si", 0.0, 0.0, 0.2154], ["Si", 0.1667, 0.3333, 0.2154], ["Si", 0.3333, 0.6667, 0.2154], ["Si", 0.3333, 0.1667, 0.2154], ["Si", 0.5, 0.5, 0.2154], ["Si", 0.6667, 0.8333, 0.2154], ["Si", 0.5, 1.0, 0.2154], ["Si", 0.6667, 0.3333, 0.2154], ["Si", 0.8333, 0.6667, 0.2154], ["Si", 0.8333, 0.1667, 0.2154], ["C", 0.1667, 0.6667, 0.2288], ["C", 0.3333, 0.0, 0.2288], ["C", 0.1667, 0.1667, 0.2288], ["C", 0.3333, 0.5, 0.2288], ["C", 0.5, 0.8333, 0.2288], ["C", 0.5, 0.3333, 0.2288], ["C", 0.6667, 0.6667, 0.2288], ["C", 0.8333, 0.0, 0.2288], ["C", 0.6667, 0.1667, 0.2288], ["C", 0.8333, 0.5, 0.2288], ["C", 0.0, 0.8333, 0.2288], ["C", 0.0, 0.3333, 0.2288], ["H", 0.1667, 0.6667, 0.2517], ["H", 0.3333, 0.0, 0.2517], ["H", 0.1667, 0.1667, 0.2517], ["H", 0.3333, 0.5, 0.2517], ["H", 0.5, 0.8333, 0.2517], ["H", 0.5, 0.3333, 0.2517], ["H", 0.6667, 0.6667, 0.2517], ["H", 0.8333, 0.0, 0.2517], ["H", 0.6667, 0.1667, 0.2517], ["H", 0.8333, 0.5, 0.2517], ["H", 0.0, 0.8333, 0.2517], ["H", 0.0, 0.3333, 0.2517], ["O", 0.6375, 0.0057, 0.6785], ["Nd", 0.4029, 0.0317, 0.9236], ["O", 0.5184, 0.6871, 0.8815], ["O", 0.6722, 0.7383, 0.7579], ["O", 0.0795, 0.2078, 0.9172], ["Nd", 0.0045, 0.1575, 0.8111], ["O", 0.4349, 0.3744, 0.708], ["O", 0.1711, 0.818, 0.9624], ["O", 0.6535, 0.8191, 0.6221], ["Nd", 0.7983, 0.3433, 0.7814], ["O", 0.6905, 0.9594, 0.8531], ["O", 0.2345, 0.0315, 0.8116], ["Nd", 0.3472, 0.2284, 0.7772], ["O", 0.9574, 0.2539, 0.6781], ["Al", 0.2909, 0.9233, 0.7927], ["O", 0.322, 0.0015, 0.7573], ["O", 0.0543, 0.4402, 0.7638], ["Al", 0.9082, 0.669, 0.6955], ["Al", 0.1679, 0.6617, 0.9392], ["O", 0.7298, 0.5542, 0.7052], ["O", 0.4262, 0.9075, 0.8108], ["O", 0.3963, 0.4758, 0.7669], ["Nd", 0.0114, 0.2521, 0.7299], ["O", 0.2072, 0.5159, 0.7092], ["Al", 0.502, 0.6588, 0.6343], ["O", 0.6374, 0.998, 0.9166], ["O", 0.4346, 0.7973, 0.7455], ["Nd", 0.4931, 0.6983, 0.9285], ["O", 0.4588, 0.6431, 0.6698], ["Nd", 0.1641, 0.0081, 0.7044], ["O", 0.3179, 0.7904, 0.9134], ["O", 0.8326, 0.3292, 0.8849], ["Nd", 0.4676, 0.3428, 0.6582], ["O", 0.5758, 0.313, 0.808], ["Nd", 0.4495, 0.8478, 0.8594], ["O", 0.5105, 0.5092, 0.9653], ["O", 0.1724, 0.3191, 0.9655], ["Nd", 0.9131, 0.8548, 0.7604], ["O", 0.094, 0.1323, 0.7635], ["O", 0.1795, 0.0228, 0.9163], ["O", 0.1591, 0.8158, 0.6235], ["Nd", 0.4779, 0.6108, 0.7239], ["O", 0.6485, 0.3376, 0.6218], ["Al", 0.6768, 0.0148, 0.9524], ["O", 0.2609, 0.351, 0.8192], ["Nd", 0.75, 0.7769, 0.8529], ["O", 0.015, 0.7606, 0.7253], ["Nd", 0.5424, 0.0513, 0.726], ["Nd", 0.259, 0.5532, 0.7992], ["Al", 0.4839, 0.3641, 0.9422], ["O", 0.6075, 0.5057, 0.8515], ["O", 0.0173, 0.0099, 0.9651], ["O", 0.8186, 0.6426, 0.9647], ["Nd", 0.0466, 0.5506, 0.8713], ["O", 0.2587, 0.5935, 0.8497], ["O", 0.0029, 0.6349, 0.916], ["Al", 0.993, 0.7046, 0.6428], ["O", 0.6745, 0.8561, 0.9652], ["O", 0.565, 0.32, 0.9136], ["Nd", 0.6203, 0.2913, 0.8563], ["O", 0.0054, 0.0105, 0.6209], ["O", 0.5173, 0.003, 0.9666], ["O", 0.8531, 0.6328, 0.7894], ["O", 0.1722, 0.3243, 0.6209], ["O", 0.0198, 0.5153, 0.9651], ["Nd", 0.8597, 0.1019, 0.8883], ["Nd", 0.6063, 0.553, 0.7964], ["O", 0.7929, 0.1633, 0.807], ["Nd", 0.8435, 0.9808, 0.6657], ["O", 0.3158, 0.6609, 0.9645], ["O", 0.1516, 0.7402, 0.7895], ["O", 0.0153, 0.7475, 0.846], ["O", 0.4204, 0.0643, 0.8716], ["O", 0.5094, 0.0219, 0.6212], ["Al", 0.1639, 0.1612, 0.6326], ["O", 0.5944, 0.2978, 0.7479], ["Al", 0.1551, 0.1347, 0.942], ["O", 0.0185, 0.0781, 0.8558], ["Al", 0.1918, 0.3828, 0.9301], ["O", 0.7681, 0.1427, 0.7467], ["O", 0.368, 0.417, 0.9196], ["Nd", 0.3757, 0.4619, 0.8642], ["O", 0.8242, 0.1756, 0.9648], ["Nd", 0.1855, 0.6885, 0.7363], ["O", 0.6282, 0.3263, 0.9664], ["O", 0.9977, 0.4967, 0.6223], ["Al", 0.5992, 0.3787, 0.7157], ["Nd", 0.6329, 0.918, 0.7901], ["O", 0.8323, 0.1497, 0.6215], ["O", 0.4993, 0.5069, 0.6197], ["Nd", 0.7609, 0.2594, 0.6548], ["Nd", 0.8163, 0.3995, 0.9329], ["O", 0.8447, 0.909, 0.8045], ["O", 0.9853, 0.5879, 0.6729], ["O", 0.3337, 0.1923, 0.9618], ["O", 0.3247, 0.1721, 0.6197], ["Nd", 0.9494, 0.8095, 0.9307], ["O", 0.2055, 0.1776, 0.6685], ["O", 0.9649, 0.4879, 0.8228], ["O", 0.5889, 0.2542, 0.6884], ["O", 0.1594, 0.5108, 0.9165], ["Nd", 0.41, 0.8703, 0.6573], ["Nd", 0.1705, 0.9906, 0.8596], ["O", 0.9439, 0.0015, 0.7108], ["O", 0.8249, 0.8609, 0.8982], ["O", 0.3077, 0.9009, 0.697], ["O", 0.5207, 0.6911, 0.8179], ["Nd", 0.1436, 0.4717, 0.6617], ["Al", 0.9952, 0.6593, 0.812], ["O", 0.9656, 0.8154, 0.6703], ["O", 0.8438, 0.664, 0.6211], ["O", 0.3452, 0.6626, 0.6206]]}, "structure_after_r2scan": {"lattice_angstrom": [[9.228, 5.328, 0.0], [-9.228, 5.328, 0.0], [0.0, 0.0, 46.767]], "sites_fractional": [["Si", 0.9993, 0.4998, 0.5874], ["Si", 0.1677, 0.8311, 0.5879], ["Si", 0.9972, 0.9967, 0.5859], ["Si", 0.1667, 0.3339, 0.5859], ["Si", 0.3338, 0.6664, 0.5858], ["Si", 0.3339, 0.1656, 0.5847], ["Si", 0.5007, 0.4982, 0.5852], ["Si", 0.6669, 0.8321, 0.5868], ["Si", 0.5037, 0.0047, 0.5877], ["Si", 0.6657, 0.3336, 0.5878], ["Si", 0.8348, 0.664, 0.587], ["Si", 0.8333, 0.1626, 0.5873], ["C", 0.1672, 0.6657, 0.5733], ["C", 0.3336, 0.9981, 0.5736], ["C", 0.1652, 0.1656, 0.5725], ["C", 0.3338, 0.4996, 0.5727], ["C", 0.501, 0.8348, 0.5736], ["C", 0.5003, 0.3326, 0.5726], ["C", 0.6679, 0.6659, 0.5732], ["C", 0.8319, 0.9967, 0.573], ["C", 0.669, 0.1685, 0.5735], ["C", 0.8327, 0.4978, 0.5731], ["C", 0.0016, 0.8325, 0.5735], ["C", 0.9997, 0.3327, 0.5738], ["Si", 0.1666, 0.6666, 0.5326], ["Si", 0.3331, 0.999, 0.5327], ["Si", 0.166, 0.1663, 0.5321], ["Si", 0.3331, 0.4998, 0.5321], ["Si", 0.5003, 0.834, 0.5327], ["Si", 0.5006, 0.3334, 0.5321], ["Si", 0.6672, 0.6667, 0.5325], ["Si", 0.8326, 0.999, 0.5324], ["Si", 0.6673, 0.1673, 0.5329], ["Si", 0.833, 0.4991, 0.5327], ["Si", 0.0005, 0.8331, 0.5327], ["Si", 0.9995, 0.3334, 0.5328], ["C", 0.1667, 0.5, 0.5188], ["C", 0.3333, 0.8333, 0.5188], ["C", 0.1667, 1.0, 0.5188], ["C", 0.3333, 0.3333, 0.5188], ["C", 0.5, 0.6667, 0.5188], ["C", 0.5, 0.1667, 0.5188], ["C", 0.6667, 0.5, 0.5188], ["C", 0.8333, 0.8333, 0.5188], ["C", 0.6667, 1.0, 0.5188], ["C", 0.8333, 0.3333, 0.5188], ["C", 0.0, 0.6667, 0.5188], ["C", 0.0, 0.1667, 0.5188], ["Si", 0.1667, 0.5, 0.4783], ["Si", 0.3333, 0.8333, 0.4783], ["Si", 0.1667, 1.0, 0.4783], ["Si", 0.3333, 0.3333, 0.4783], ["Si", 0.5, 0.6667, 0.4783], ["Si", 0.5, 0.1667, 0.4783], ["Si", 0.6667, 0.5, 0.4783], ["Si", 0.8333, 0.8333, 0.4783], ["Si", 0.6667, 1.0, 0.4783], ["Si", 0.8333, 0.3333, 0.4783], ["Si", 0.0, 0.6667, 0.4783], ["Si", 0.0, 0.1667, 0.4783], ["C", 0.1667, 0.6667, 0.4648], ["C", 0.3333, 0.0, 0.4648], ["C", 0.1667, 0.1667, 0.4648], ["C", 0.3333, 0.5, 0.4648], ["C", 0.5, 0.8333, 0.4648], ["C", 0.5, 0.3333, 0.4648], ["C", 0.6667, 0.6667, 0.4648], ["C", 0.8333, 0.0, 0.4648], ["C", 0.6667, 0.1667, 0.4648], ["C", 0.8333, 0.5, 0.4648], ["C", 0.0, 0.8333, 0.4648], ["C", 0.0, 0.3333, 0.4648], ["Si", 0.1667, 0.6667, 0.4244], ["Si", 0.3333, 0.0, 0.4244], ["Si", 0.1667, 0.1667, 0.4244], ["Si", 0.3333, 0.5, 0.4244], ["Si", 0.5, 0.8333, 0.4244], ["Si", 0.5, 0.3333, 0.4244], ["Si", 0.6667, 0.6667, 0.4244], ["Si", 0.8333, 0.0, 0.4244], ["Si", 0.6667, 0.1667, 0.4244], ["Si", 0.8333, 0.5, 0.4244], ["Si", 0.0, 0.8333, 0.4244], ["Si", 0.0, 0.3333, 0.4244], ["C", 1.0, 0.5, 0.4111], ["C", 0.1667, 0.8333, 0.4111], ["C", 0.0, 0.0, 0.4111], ["C", 0.1667, 0.3333, 0.4111], ["C", 0.3333, 0.6667, 0.4111], ["C", 0.3333, 0.1667, 0.4111], ["C", 0.5, 0.5, 0.4111], ["C", 0.6667, 0.8333, 0.4111], ["C", 0.5, 1.0, 0.4111], ["C", 0.6667, 0.3333, 0.4111], ["C", 0.8333, 0.6667, 0.4111], ["C", 0.8333, 0.1667, 0.4111], ["Si", 1.0, 0.5, 0.3706], ["Si", 0.1667, 0.8333, 0.3706], ["Si", 0.0, 0.0, 0.3706], ["Si", 0.1667, 0.3333, 0.3706], ["Si", 0.3333, 0.6667, 0.3706], ["Si", 0.3333, 0.1667, 0.3706], ["Si", 0.5, 0.5, 0.3706], ["Si", 0.6667, 0.8333, 0.3706], ["Si", 0.5, 1.0, 0.3706], ["Si", 0.6667, 0.3333, 0.3706], ["Si", 0.8333, 0.6667, 0.3706], ["Si", 0.8333, 0.1667, 0.3706], ["C", 0.1667, 0.6667, 0.3571], ["C", 0.3333, 0.0, 0.3571], ["C", 0.1667, 0.1667, 0.3571], ["C", 0.3333, 0.5, 0.3571], ["C", 0.5, 0.8333, 0.3571], ["C", 0.5, 0.3333, 0.3571], ["C", 0.6667, 0.6667, 0.3571], ["C", 0.8333, 0.0, 0.3571], ["C", 0.6667, 0.1667, 0.3571], ["C", 0.8333, 0.5, 0.3571], ["C", 0.0, 0.8333, 0.3571], ["C", 0.0, 0.3333, 0.3571], ["H", 0.1667, 0.6667, 0.3343], ["H", 0.3333, 0.0, 0.3343], ["H", 0.1667, 0.1667, 0.3343], ["H", 0.3333, 0.5, 0.3343], ["H", 0.5, 0.8333, 0.3343], ["H", 0.5, 0.3333, 0.3343], ["H", 0.6667, 0.6667, 0.3343], ["H", 0.8333, 0.0, 0.3343], ["H", 0.6667, 0.1667, 0.3343], ["H", 0.8333, 0.5, 0.3343], ["H", 0.0, 0.8333, 0.3343], ["H", 0.0, 0.3333, 0.3343], ["Si", 0.0026, 0.5033, 0.9994], ["Si", 0.1655, 0.829, 0.9972], ["Si", 0.0021, 1.0, 0.9996], ["Si", 0.1682, 0.3331, 0.9994], ["Si", 0.3287, 0.6654, 0.9992], ["Si", 0.3341, 0.1719, 0.9987], ["Si", 0.5016, 0.5043, 0.9996], ["Si", 0.6667, 0.8352, 0.0002], ["Si", 0.5, 0.0014, 0.0006], ["Si", 0.6608, 0.3342, 0.0002], ["Si", 0.8304, 0.6628, 0.9987], ["Si", 0.8347, 0.1729, 0.9999], ["C", 0.1665, 0.6682, 0.0135], ["C", 0.3313, 0.0016, 0.011], ["C", 0.1673, 0.1669, 0.013], ["C", 0.3333, 0.5012, 0.0127], ["C", 0.498, 0.8327, 0.0131], ["C", 0.4967, 0.3354, 0.0135], ["C", 0.6673, 0.6694, 0.013], ["C", 0.8351, 0.0033, 0.0123], ["C", 0.6662, 0.169, 0.0136], ["C", 0.8323, 0.4982, 0.0129], ["C", 0.9998, 0.8317, 0.012], ["C", 0.0022, 0.3356, 0.0126], ["Si", 0.1665, 0.6671, 0.0536], ["Si", 0.3323, 0.0002, 0.053], ["Si", 0.1672, 0.1667, 0.0536], ["Si", 0.3332, 0.5002, 0.0534], ["Si", 0.4992, 0.8326, 0.0536], ["Si", 0.4988, 0.3334, 0.0538], ["Si", 0.6668, 0.6672, 0.0536], ["Si", 0.8338, 0.0005, 0.0534], ["Si", 0.6668, 0.1674, 0.0538], ["Si", 0.8333, 0.4996, 0.0534], ["Si", 0.0001, 0.8325, 0.053], ["Si", 0.0003, 0.3337, 0.0534], ["C", 0.1667, 0.5, 0.0672], ["C", 0.3333, 0.8333, 0.0672], ["C", 0.1667, 1.0, 0.0672], ["C", 0.3333, 0.3333, 0.0672], ["C", 0.5, 0.6667, 0.0672], ["C", 0.5, 0.1667, 0.0672], ["C", 0.6667, 0.5, 0.0672], ["C", 0.8333, 0.8333, 0.0672], ["C", 0.6667, 1.0, 0.0672], ["C", 0.8333, 0.3333, 0.0672], ["C", 0.0, 0.6667, 0.0672], ["C", 0.0, 0.1667, 0.0672], ["Si", 0.1667, 0.5, 0.1077], ["Si", 0.3333, 0.8333, 0.1077], ["Si", 0.1667, 1.0, 0.1077], ["Si", 0.3333, 0.3333, 0.1077], ["Si", 0.5, 0.6667, 0.1077], ["Si", 0.5, 0.1667, 0.1077], ["Si", 0.6667, 0.5, 0.1077], ["Si", 0.8333, 0.8333, 0.1077], ["Si", 0.6667, 1.0, 0.1077], ["Si", 0.8333, 0.3333, 0.1077], ["Si", 0.0, 0.6667, 0.1077], ["Si", 0.0, 0.1667, 0.1077], ["C", 0.1667, 0.6667, 0.1212], ["C", 0.3333, 0.0, 0.1212], ["C", 0.1667, 0.1667, 0.1212], ["C", 0.3333, 0.5, 0.1212], ["C", 0.5, 0.8333, 0.1212], ["C", 0.5, 0.3333, 0.1212], ["C", 0.6667, 0.6667, 0.1212], ["C", 0.8333, 0.0, 0.1212], ["C", 0.6667, 0.1667, 0.1212], ["C", 0.8333, 0.5, 0.1212], ["C", 0.0, 0.8333, 0.1212], ["C", 0.0, 0.3333, 0.1212], ["Si", 0.1667, 0.6667, 0.1615], ["Si", 0.3333, 0.0, 0.1615], ["Si", 0.1667, 0.1667, 0.1615], ["Si", 0.3333, 0.5, 0.1615], ["Si", 0.5, 0.8333, 0.1615], ["Si", 0.5, 0.3333, 0.1615], ["Si", 0.6667, 0.6667, 0.1615], ["Si", 0.8333, 0.0, 0.1615], ["Si", 0.6667, 0.1667, 0.1615], ["Si", 0.8333, 0.5, 0.1615], ["Si", 0.0, 0.8333, 0.1615], ["Si", 0.0, 0.3333, 0.1615], ["C", 1.0, 0.5, 0.1749], ["C", 0.1667, 0.8333, 0.1749], ["C", 0.0, 0.0, 0.1749], ["C", 0.1667, 0.3333, 0.1749], ["C", 0.3333, 0.6667, 0.1749], ["C", 0.3333, 0.1667, 0.1749], ["C", 0.5, 0.5, 0.1749], ["C", 0.6667, 0.8333, 0.1749], ["C", 0.5, 1.0, 0.1749], ["C", 0.6667, 0.3333, 0.1749], ["C", 0.8333, 0.6667, 0.1749], ["C", 0.8333, 0.1667, 0.1749], ["Si", 1.0, 0.5, 0.2154], ["Si", 0.1667, 0.8333, 0.2154], ["Si", 0.0, 0.0, 0.2154], ["Si", 0.1667, 0.3333, 0.2154], ["Si", 0.3333, 0.6667, 0.2154], ["Si", 0.3333, 0.1667, 0.2154], ["Si", 0.5, 0.5, 0.2154], ["Si", 0.6667, 0.8333, 0.2154], ["Si", 0.5, 1.0, 0.2154], ["Si", 0.6667, 0.3333, 0.2154], ["Si", 0.8333, 0.6667, 0.2154], ["Si", 0.8333, 0.1667, 0.2154], ["C", 0.1667, 0.6667, 0.2288], ["C", 0.3333, 0.0, 0.2288], ["C", 0.1667, 0.1667, 0.2288], ["C", 0.3333, 0.5, 0.2288], ["C", 0.5, 0.8333, 0.2288], ["C", 0.5, 0.3333, 0.2288], ["C", 0.6667, 0.6667, 0.2288], ["C", 0.8333, 0.0, 0.2288], ["C", 0.6667, 0.1667, 0.2288], ["C", 0.8333, 0.5, 0.2288], ["C", 0.0, 0.8333, 0.2288], ["C", 0.0, 0.3333, 0.2288], ["H", 0.1667, 0.6667, 0.2517], ["H", 0.3333, 0.0, 0.2517], ["H", 0.1667, 0.1667, 0.2517], ["H", 0.3333, 0.5, 0.2517], ["H", 0.5, 0.8333, 0.2517], ["H", 0.5, 0.3333, 0.2517], ["H", 0.6667, 0.6667, 0.2517], ["H", 0.8333, 0.0, 0.2517], ["H", 0.6667, 0.1667, 0.2517], ["H", 0.8333, 0.5, 0.2517], ["H", 0.0, 0.8333, 0.2517], ["H", 0.0, 0.3333, 0.2517], ["O", 0.6393, 0.9988, 0.678], ["Nd", 0.4045, 0.0298, 0.9222], ["O", 0.5208, 0.6876, 0.8815], ["O", 0.6697, 0.7332, 0.7562], ["O", 0.0782, 0.2016, 0.9165], ["Nd", 0.0044, 0.1382, 0.8103], ["O", 0.4496, 0.3888, 0.7046], ["O", 0.1674, 0.8134, 0.9619], ["O", 0.6556, 0.8174, 0.6226], ["Nd", 0.796, 0.3279, 0.7808], ["O", 0.6909, 0.954, 0.8523], ["O", 0.2378, 0.0196, 0.8123], ["Nd", 0.3509, 0.214, 0.7785], ["O", 0.9488, 0.2431, 0.6781], ["Al", 0.2938, 0.9079, 0.794], ["O", 0.3323, 0.9938, 0.7596], ["O", 0.0515, 0.4311, 0.7646], ["Al", 0.9175, 0.658, 0.6954], ["Al", 0.1665, 0.6581, 0.9388], ["O", 0.7447, 0.5325, 0.7049], ["O", 0.4313, 0.8961, 0.812], ["O", 0.4057, 0.46, 0.7675], ["Nd", 0.0027, 0.2371, 0.7302], ["O", 0.2049, 0.505, 0.7099], ["Al", 0.5045, 0.6581, 0.6357], ["O", 0.6374, 0.996, 0.9156], ["O", 0.4202, 0.7743, 0.7494], ["Nd", 0.488, 0.6938, 0.9286], ["O", 0.4676, 0.6611, 0.6713], ["Nd", 0.1526, 0.9836, 0.6997], ["O", 0.3203, 0.7881, 0.9132], ["O", 0.8367, 0.3198, 0.885], ["Nd", 0.467, 0.3312, 0.6571], ["O", 0.5777, 0.3091, 0.8071], ["Nd", 0.4502, 0.8436, 0.8601], ["O", 0.5084, 0.5079, 0.9644], ["O", 0.1731, 0.3167, 0.9646], ["Nd", 0.9101, 0.8481, 0.7586], ["O", 0.0889, 0.1187, 0.7637], ["O", 0.1815, 0.017, 0.9154], ["O", 0.163, 0.8152, 0.6234], ["Nd", 0.4664, 0.5991, 0.7247], ["O", 0.6509, 0.3327, 0.6229], ["Al", 0.6733, 0.0128, 0.9514], ["O", 0.2527, 0.3398, 0.8199], ["Nd", 0.7465, 0.772, 0.8534], ["O", 0.0194, 0.7557, 0.7256], ["Nd", 0.5301, 0.0435, 0.7269], ["Nd", 0.2733, 0.5457, 0.7989], ["Al", 0.4889, 0.3629, 0.9418], ["O", 0.6121, 0.5032, 0.8509], ["O", 0.0191, 0.0038, 0.9643], ["O", 0.8213, 0.6499, 0.9644], ["Nd", 0.0443, 0.5435, 0.8706], ["O", 0.2566, 0.5887, 0.8491], ["O", 1.0, 0.6287, 0.9148], ["Al", 0.9973, 0.6823, 0.641], ["O", 0.6656, 0.8517, 0.9645], ["O", 0.5696, 0.3163, 0.9131], ["Nd", 0.6287, 0.2939, 0.8559], ["O", 0.0041, 0.0111, 0.6216], ["O", 0.5152, 0.0046, 0.9655], ["O", 0.8618, 0.6313, 0.7867], ["O", 0.1709, 0.3247, 0.6217], ["O", 0.0149, 0.5114, 0.9645], ["Nd", 0.8578, 0.0891, 0.8878], ["Nd", 0.6176, 0.5501, 0.7954], ["O", 0.7991, 0.1472, 0.8038], ["Nd", 0.8446, 0.9811, 0.6652], ["O", 0.314, 0.6583, 0.9641], ["O", 0.156, 0.7213, 0.7911], ["O", 0.0275, 0.7416, 0.8461], ["O", 0.4247, 0.0611, 0.8714], ["O", 0.5098, 0.018, 0.6225], ["Al", 0.1639, 0.1615, 0.6329], ["O", 0.5812, 0.2816, 0.7472], ["Al", 0.1556, 0.1296, 0.9411], ["O", 0.0159, 0.0668, 0.8556], ["Al", 0.1909, 0.3778, 0.929], ["O", 0.7652, 0.1429, 0.7445], ["O", 0.3697, 0.4161, 0.918], ["Nd", 0.3831, 0.466, 0.8629], ["O", 0.8207, 0.1739, 0.9641], ["Nd", 0.1785, 0.672, 0.7384], ["O", 0.6347, 0.3316, 0.9656], ["O", 0.003, 0.5119, 0.6226], ["Al", 0.5967, 0.3678, 0.7148], ["Nd", 0.6323, 0.9015, 0.7909], ["O", 0.834, 0.149, 0.6219], ["O", 0.4993, 0.5049, 0.6211], ["Nd", 0.7395, 0.2295, 0.6555], ["Nd", 0.819, 0.3943, 0.932], ["O", 0.8406, 0.8873, 0.8047], ["O", 0.0034, 0.5839, 0.6736], ["O", 0.3355, 0.1894, 0.961], ["O", 0.3231, 0.1705, 0.6198], ["Nd", 0.9559, 0.8063, 0.9304], ["O", 0.2076, 0.1748, 0.6686], ["O", 0.9269, 0.4688, 0.825], ["O", 0.5707, 0.2321, 0.6882], ["O", 0.1579, 0.5072, 0.916], ["Nd", 0.4129, 0.8593, 0.6583], ["Nd", 0.1698, 0.982, 0.8593], ["O", 0.9417, 0.9928, 0.7103], ["O", 0.8287, 0.855, 0.8984], ["O", 0.3142, 0.8951, 0.6977], ["O", 0.5213, 0.6758, 0.8181], ["Nd", 0.1321, 0.4589, 0.6628], ["Al", 0.9916, 0.6468, 0.8118], ["O", 0.9716, 0.8026, 0.6699], ["O", 0.8465, 0.6621, 0.6214], ["O", 0.3473, 0.6616, 0.6216]]}, "definitions": "The barrier for holes is the channel's valence edge less the insulator's, and that for electrons is the insulator's conduction edge less the channel's. By our own rule, the glass's valence edge passes over one filled level for every 20 anions, which in oxides usually puts it 0.2 to 0.7 eV under the highest, and with nitrogen can put it further. Its conduction edge passes over up to as many empty levels that are spread over fewer than ten atoms.", "run_times": ["r²SCAN and HSE06 on the channel's crystal in our DFT code (8 atoms): 8 s on 16 vCPUs (Intel Xeon).", "melt, quench and vibrations of the glass with PET-MAD, 6 runs (100 atoms): 1,075 to 3,062 s each on 4 vCPUs (AMD EPYC, Intel Xeon).", "r²SCAN relaxation of the glass in our DFT code, 6 runs (100 atoms): 158 to 390 s each on 16 vCPUs (AMD EPYC, Intel Xeon).", "levels of the glass in our DFT code, once with HSE06 and twice with dielectric-dependent PBE0, 6 runs (100 atoms): 225 to 413 s each on 16 vCPUs (AMD EPYC, Intel Xeon).", "melt and quench of the insulator on the channel with PET-MAD, 10 runs (280 atoms): 734 to 1,767 s each on 16 vCPUs (AMD EPYC, Intel Xeon).", "r²SCAN relaxation of the stack in our DFT code, 10 runs (376 atoms): 254 to 969 s each on 16 vCPUs (AMD EPYC, Intel Xeon)."]}